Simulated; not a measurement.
{"formula": "HoFe2Ge2", "space_group": "I4/mmm", "property": "surface energy and work function", "of": {"face": "(0 0 1)", "termination": "half a plane of Ho, with Ge at 1.23 Å beneath it as cut"}, "method": {"name": "r²SCAN on a slab", "program": "our DFT code", "known_error": "In our r²SCAN tests on four faces of Fe and Ni, work functions were 0.25 to 1.0 eV too low, and Fe's mean surface energy matched measurement; other magnets' are untested."}, "notes": ["The slab was started in the crystal's magnetic order, and no other was tried at the face.", "The surface stress is rough: in our test on one face of a metal, it went from 0.8 to 1.9 N/m with the mesh and the thickness.", "The moments are sizes, for each element's outermost atoms, however deep those lie. Each is within a sphere whose radius is about 0.4 of its atom's shortest bond, so a change in that bond at the face changes the value by that alone.", "The cut leaves half of one plane on each side, and a face that ends in a whole plane can have very different values.", "The cut breaks 26.3 Ho–Fe (3.34 Å), 26.3 Ho–Ge (3.02 Å) and 6.6 Ge–Ge (2.47 Å) bonds per nm², for the two new faces together.", "The slab is bare and stoichiometric. A learned potential (PET-OMat) chose its cut and starting positions, from which r²SCAN relaxed it. A reconstruction may have been missed, and no other thickness was tried.", "The remaining notes are on the crystal's structure and ground state.", "Ho is calculated as trivalent, with its 4f electrons held in the core, so their moment and levels are left out. Its PAW file is pslibrary's, regenerated with an added f projector that was set by agreement with VASP.", "r²SCAN can give a metal moments that are too large, or that the real one lacks, and can choose the wrong order."], "values": {"surface_energy_J_per_m2": 1.64, "work_function_eV": 3.12, "tensile_surface_stress_averaged_over_directions_N_per_m": 1.7, "outer_atoms_move_out_from_slab_middle_A": {"Ho": -0.38}, "moment_within_spheres_of_topmost_atoms_μB": {"Fe": 2.74}, "their_moment_within_spheres_in_the_crystal_μB": {"Fe": 2.76}}, "structure": {"cell": {"a": 3.899, "c": 10.855}, "sites": [["Ho", "2a", 0, 0, 0], ["Fe", "4d", 0, 0.5, 0.25], ["Ge", "4e", 0, 0, 0.3864]], "relaxed_in": "r²SCAN", "starting_structure": "a calculated one from the Materials Project", "slab": {"atoms": 20, "thickness_A": 10.9, "surface_cell": {"a": 3.9, "b": 7.8, "gamma": 90.0}}}, "ground_state": {"method": "r²SCAN", "program": "our DFT code", "energy_above_hull_meV_per_atom": 0, "magnetic_order_without_4f_moments": "ferromagnetic"}, "notes_on_the_results": {"notes": ["Another cut of this face gives 1.68 J/m², as the mean of its two sides."]}, "run_times": {"this_property": ["The learned potential PET-OMat, first guess at the structure, which DFT may not use (5 atoms): 8 s on 4 vCPUs (Intel Xeon).", "The learned potential PET-OMat, screening and relaxations of candidate slabs, 3 runs (at most 96 atoms): from 32 s (1 face) to 2.1 min (12 faces) on 16 vCPUs (AMD EPYC), summing to 3.2 min.", "Our DFT code, r²SCAN relaxation in a fixed cell, 5 runs (spin-polarised, cell with vacuum): from 21 s (10 atoms, 100 k-points, 5 steps) to 2.2 min (30 atoms, 40 k-points, 5 steps) on 16 vCPUs (AMD EPYC), summing to 6.6 min.", "Our DFT code, r²SCAN single point, 7 runs (spin-polarised): from 18 s (5 atoms, 3,528 k-points) to 2.9 min (15 atoms, 196 k-points, cell with vacuum) on 16 vCPUs (AMD EPYC), summing to 9.7 min.", "Our DFT code, r²SCAN single point, 3 runs (spin-polarised): from 63 s (5 atoms, 2,352 k-points) to 2.4 min (5 atoms, 2,450 k-points) on 4 vCPUs (AMD EPYC), summing to 4.9 min.", "Together these used 5.5 vCPU-hours.", "These runs were for 5 cuts of its faces together."]}}